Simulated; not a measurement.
{"material": "amorphous Si₆₃Al₂₂La₁₅ oxynitride with 24% N", "family": "silicate glasses and oxynitrides", "design": {"base": "Si", "second": "Al", "second_percent": 22, "third": "La", "third_percent": 15, "fourth": null, "fourth_percent": 0, "nitrogen": 24}, "nominal_atomic_percent": {"Al": 8.4, "La": 5.72, "N": 14.84, "O": 47.0, "Si": 24.04}, "method": "One cell of this glass, which learned potentials quenched from the melt and DFT then relaxed. One cell's values scatter about the glass's. Springs kept the hot anions from pairing. So fast a quench leaves more disorder than a real glass has, and the composition may really crystallise or unmix. VASP then calculated the cells in r²SCAN+rVV10 at one k-point, without spin. A cell counts as relaxed if no force is over 0.15 eV/Å. A learned potential proposes how the ions follow a strain or a field, and directions in which it slides are pinned. That can leave one cell's modulus a fifth too high. The moduli are Voigt's averages, an upper bound. Neighbours are counted within 1.32 times the cation's usual distance to its three nearest anions, and their means are over the cations. The mean bond length averages each kind of bond's median. The formation energy is from the elements' crystals and molecules, whose runs had their own cutoff and k-meshes, with no correction. The electrons' responses are plain r²SCAN's. The spectrum is of independent electrons on a finer mesh, with the empty bands raised by HSE06's shift. Tauc's line is fitted where α is 30,000 to 200,000 per cm, and no gap is given where it ends well below the cells' lowest transitions. The index is at 633 nm, from ε∞ in a finite field, with that spectrum's dispersion.", "check_against_measurements": {"summary": "Against measurements on dense films and bulk glasses of oxides and oxynitrides, this method's mean error, and its root-mean-square error in a change, were: density 1% low and 5% (45 cases); Young's modulus 18% low and 21% (29 cases); index 1% high and 3% (34 cases); dielectric constant κ 3% low and 37% (76 cases); Tauc gap 13% low and 23% (31 cases, and 1 with no value). Over amorphous materials of all sorts, they were 1% high and 2% for 50 bond lengths, and 1% high and 13% for 53 coordination numbers. No formation energy or thermal conductivity was compared.", "properties": {"density": {"bar": "met", "least_change_taken_as_resolved": "12%"}, "Young's modulus": {"bar": "missed, with an error in a change of 21% (23% among films), against a bar of 11% and 64% for predicting no change", "least_change_taken_as_resolved": "26%"}, "refractive index": {"bar": "missed, with an error in a change of 4.1% among films, against a bar of 3.5% and 19% for predicting no change", "least_change_taken_as_resolved": "7%"}, "dielectric constant κ": {"bar": "missed, with an error in a change of 37% (45% among films), against a bar of 15% and 90% for predicting no change", "least_change_taken_as_resolved": "45%"}, "Tauc gap": {"bar": "missed, with an error in a change of 23%, against a bar of 9% and 39% for predicting no change", "least_change_taken_as_resolved": "26%"}, "mean bond length": {"bar": "missed, with an error in a change of 2.7% among films, against a bar of 2% and 22% for predicting no change", "least_change_taken_as_resolved": "4%"}, "mean coordination number": {"bar": "missed, with an error in a change of 13% (15% among films), against a bar of 10% and 69% for predicting no change", "least_change_taken_as_resolved": "17%"}}}, "atoms_in_the_cell": {"Al": 8, "La": 5, "N": 15, "O": 47, "Si": 25}, "density_g_per_cm3": 3.331, "youngs_modulus_gpa": 122.363, "mean_coordination": 4.447, "mean_bond_length_angstrom": 1.878, "formation_energy_ev_per_atom": -2.62, "static_dielectric_constant": 7.886, "refractive_index": 1.744, "tauc_gap_ev": 5.255, "bulk_modulus_gpa": 84.251, "shear_modulus_gpa": 48.636, "electronic_dielectric_constant": 2.99, "hse06_gap_between_levels_at_gamma_ev": 4.374, "failures": [], "structure_from_the_learned_potential": {"cubic_cell_side_angstrom": 10.889, "positions_angstrom": {"Al": [[1.705, 1.515, 9.381], [5.955, 10.811, 6.018], [8.259, 4.214, 0.519], [7.581, 6.637, 9.38], [10.071, 3.544, 5.103], [7.476, 0.186, 3.509], [9.036, 10.559, 0.872], [4.962, 2.063, 2.733]], "La": [[2.603, 0.137, 6.63], [4.636, 2.622, 9.56], [3.617, 7.34, 4.971], [8.375, 6.253, 4.823], [2.56, 6.814, 9.315]], "N": [[4.625, 3.193, 4.112], [4.458, 6.717, 7.396], [3.675, 4.098, 6.478], [8.666, 3.214, 2.041], [8.219, 2.486, 8.221], [10.803, 2.507, 3.812], [5.635, 5.668, 5.216], [8.704, 1.197, 10.713], [8.302, 3.86, 4.762], [6.992, 3.542, 10.159], [2.356, 1.95, 5.248], [4.735, 1.253, 6.349], [9.41, 0.342, 2.705], [3.613, 7.017, 0.678], [0.599, 8.318, 8.703]], "O": [[6.207, 0.967, 9.489], [4.051, 5.711, 3.079], [6.492, 4.525, 2.831], [10.103, 6.741, 7.002], [3.434, 0.528, 9.459], [3.947, 8.897, 8.749], [9.859, 6.505, 3.05], [0.118, 8.875, 2.767], [9.733, 3.894, 10.541], [1.273, 5.103, 7.575], [2.247, 2.446, 10.733], [2.253, 2.401, 2.561], [3.476, 9.716, 4.851], [1.726, 6.763, 2.69], [2.153, 9.349, 10.544], [4.336, 8.719, 2.744], [7.244, 10.203, 1.914], [10.786, 5.16, 5.196], [5.906, 10.352, 4.239], [10.459, 3.048, 6.726], [4.635, 9.596, 0.289], [2.411, 4.658, 1.208], [9.117, 7.608, 9.445], [9.042, 9.032, 7.213], [7.583, 8.082, 3.532], [10.856, 7.093, 0.731], [1.114, 10.876, 8.76], [6.194, 7.759, 1.25], [8.651, 8.544, 0.993], [7.808, 0.007, 5.539], [3.217, 4.604, 9.09], [9.845, 0.566, 7.201], [5.935, 4.183, 7.727], [10.793, 2.08, 9.187], [10.445, 9.969, 10.79], [10.868, 1.948, 1.082], [6.352, 7.742, 9.034], [6.763, 1.841, 3.21], [5.683, 9.254, 6.847], [8.225, 6.084, 0.175], [1.187, 0.198, 3.582], [8.044, 5.421, 8.272], [2.275, 2.446, 8.009], [1.632, 7.088, 5.922], [10.2, 9.948, 5.039], [4.182, 0.516, 2.688], [4.402, 2.829, 1.202]], "Si": [[4.403, 10.132, 3.589], [2.523, 4.034, 7.729], [5.012, 5.2, 6.74], [9.366, 7.305, 0.198], [9.921, 2.104, 2.437], [1.468, 1.824, 3.856], [10.016, 2.321, 10.64], [2.76, 3.068, 1.224], [3.927, 2.584, 5.54], [4.637, 8.231, 1.185], [0.728, 9.643, 9.74], [5.233, 8.14, 7.935], [5.201, 4.743, 3.864], [7.515, 1.827, 9.722], [2.966, 6.025, 1.856], [0.187, 7.279, 2.421], [0.567, 5.991, 6.37], [10.031, 8.001, 8.031], [7.387, 3.973, 8.488], [9.193, 10.351, 6.245], [10.682, 10.283, 3.506], [3.593, 9.924, 10.01], [7.599, 3.369, 3.346], [7.331, 8.564, 2.062], [9.803, 2.085, 7.768]]}}, "structure_relaxed_by_dft": {"cubic_cell_side_angstrom": 10.867, "positions_angstrom": {"Al": [[1.703, 1.512, 9.358], [5.941, 10.8, 6.012], [8.236, 4.202, 0.52], [7.547, 6.627, 9.389], [10.055, 3.542, 5.088], [7.46, 0.173, 3.501], [9.012, 10.535, 0.865], [4.955, 2.057, 2.721]], "La": [[2.594, 0.137, 6.63], [4.623, 2.622, 9.522], [3.585, 7.317, 4.948], [8.352, 6.232, 4.797], [2.537, 6.799, 9.308]], "N": [[4.629, 3.193, 4.101], [4.442, 6.708, 7.382], [3.663, 4.107, 6.459], [8.661, 3.209, 2.042], [8.212, 2.488, 8.201], [10.789, 2.497, 3.806], [5.631, 5.67, 5.204], [8.689, 1.189, 10.686], [8.283, 3.844, 4.767], [6.975, 3.526, 10.129], [2.367, 1.951, 5.242], [4.729, 1.267, 6.342], [9.394, 0.333, 2.704], [3.62, 6.994, 0.669], [0.591, 8.294, 8.682]], "O": [[6.19, 0.961, 9.447], [4.055, 5.702, 3.07], [6.5, 4.53, 2.826], [10.05, 6.726, 6.989], [3.422, 0.534, 9.445], [3.92, 8.886, 8.721], [9.822, 6.47, 2.994], [0.119, 8.843, 2.76], [9.717, 3.884, 10.525], [1.253, 5.103, 7.555], [2.236, 2.444, 10.709], [2.256, 2.387, 2.56], [3.463, 9.686, 4.854], [1.735, 6.743, 2.703], [2.146, 9.334, 10.533], [4.326, 8.697, 2.74], [7.221, 10.187, 1.895], [10.765, 5.16, 5.172], [5.887, 10.336, 4.236], [10.465, 3.033, 6.7], [4.644, 9.573, 0.281], [2.394, 4.648, 1.213], [9.087, 7.599, 9.436], [8.992, 9.016, 7.208], [7.602, 8.117, 3.553], [0.001, 7.071, 0.709], [1.115, 10.85, 8.738], [6.197, 7.726, 1.268], [8.655, 8.522, 1.01], [7.791, 0.017, 5.521], [3.199, 4.605, 9.071], [9.835, 0.559, 7.181], [5.924, 4.174, 7.704], [10.773, 2.07, 9.161], [10.416, 9.942, 10.767], [10.852, 1.928, 1.08], [6.324, 7.74, 9.035], [6.755, 1.834, 3.195], [5.675, 9.245, 6.84], [8.212, 6.064, 0.191], [1.189, 0.186, 3.591], [8.026, 5.422, 8.269], [2.271, 2.448, 7.99], [1.599, 7.114, 5.919], [10.176, 9.904, 5.033], [4.162, 0.516, 2.684], [4.399, 2.832, 1.194]], "Si": [[4.387, 10.11, 3.587], [2.509, 4.036, 7.703], [5.001, 5.2, 6.726], [9.362, 7.281, 0.206], [9.908, 2.092, 2.436], [1.474, 1.813, 3.859], [9.999, 2.31, 10.617], [2.753, 3.059, 1.222], [3.932, 2.589, 5.532], [4.64, 8.208, 1.183], [0.721, 9.617, 9.72], [5.211, 8.129, 7.922], [5.205, 4.742, 3.854], [7.498, 1.816, 9.697], [2.969, 6.012, 1.852], [0.195, 7.249, 2.405], [0.544, 5.999, 6.358], [9.991, 7.989, 8.02], [7.376, 3.967, 8.467], [9.167, 10.324, 6.231], [10.659, 10.25, 3.497], [3.587, 9.906, 9.992], [7.59, 3.354, 3.344], [7.332, 8.552, 2.064], [9.79, 2.083, 7.745]]}}, "run_times": ["melt and quench on the learned potential PET-MAD-S 1.6 (with VASP's single points, to correct its pressure), 6 runs (97 to 102 atoms): 5,302 to 5,959 s each on 4 vCPUs (AMD EPYC).", "r²SCAN+rVV10 relaxation in VASP, 6 runs (97 to 102 atoms): 241 to 548 s each on 16 vCPUs (AMD EPYC, Intel Xeon).", "r²SCAN response to a field in VASP, 4 runs (97 to 102 atoms): 1,457 to 2,868 s each on 16 vCPUs (AMD EPYC).", "r²SCAN+rVV10 force constants in VASP, 4 runs (97 to 102 atoms): 577 to 710 s each on 16 vCPUs (AMD EPYC).", "r²SCAN+rVV10 elastic constants in VASP, 6 runs (97 to 102 atoms): 723 to 1,202 s each on 16 vCPUs (AMD EPYC, Intel Xeon).", "HSE06 levels in VASP, 4 runs (97 to 102 atoms): 126 to 222 s each on 16 vCPUs (AMD EPYC, Intel Xeon).", "r²SCAN optical spectrum in VASP, 4 runs (97 to 102 atoms): 635 to 982 s each on 16 vCPUs (AMD EPYC)."]}